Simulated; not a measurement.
{"material": "amorphous Al₂Ca₂O₅ on GaN", "family": "amorphous insulators on GaN and silicon carbide", "design": {"channel": "GaN", "host": "Al", "guest": "Ca", "share": 0.5, "nitrogen": 0}, "what": "one periodic stack of amorphous Al₂Ca₂O₅ and GaN(0001), with two interfaces", "formula": "Al28Ca28Ga120H18N120O79", "method": "Quenched from the melt with the learned potential PET-MAD, and partly relaxed in r²SCAN with the channel's inner planes held. The barriers use this stack's line-up, HSE06 edges for the channel, and dielectric-dependent PBE0 edges for the vibrating glass. The channel is two mirrored halves, whose backs are capped with hydrogen and face each other across a gap.", "check_against_measurements": {"summary": "Barriers for holes were compared with 18 photoemission values from three groups, mostly of simple oxides on GaN. A change of insulator within one group's values was 0.63 eV off, against 1.03 eV for predicting no change, but among the metal oxides alone it was hardly better than predicting no change. Barriers for electrons failed the same check (1.6 eV off, no better than no change), and oxynitrides, the interface's own dipole and the other properties are unchecked.", "properties": {"barrier for holes": {"bar": "missed, with an error in a change of 0.63 eV, where 0.5 was allowed and predicting no change gives 1.03", "least_change_taken_as_resolved": "0.65 eV"}}, "failed": {"barrier for electrons": "an error in a change of 1.63 eV, against a bar of 0.50 and 1.60 for predicting no change"}}, "known_limit": "Against 12 measured cases on GaN and SiC, ten of this method's conduction edges were within about 0.8 eV, as often high as low. MgO's was about 3 eV too low, and that of an oxide of Al and Ti 1.5 eV too high. So a change in the barrier for electrons between insulators was no better than predicting none.", "caveats": ["By our own rule, a cell is partly crystallised if its cations' strongest Bragg peak is over half a perfect crystal's. Glassy ones have 0.15 to 0.4 of it, and some lie between.", "The hybrid's gaps of these glasses can miss those of real films by about 2 eV either way. Silica's is 9.9 eV against a measured 8.9 (Afanas'ev and Stesmans, 2000), and MgO's barriers on GaN are 2.3 eV for holes and 0.1 for electrons, against a measured 1.2 and 2.8 (Supardan and colleagues, 2019)."], "against_photoemission": "This very pair wasn't compared. In the check's Al₂O₃ on GaN, the insulator's conduction edge over the channel's valence edge is 0.13 eV above the median of 3 series of measurements (whose values span 0.8 eV), and the barrier for holes is within 0.1 eV of the median of 2 series of measurements (whose values span 0.8 eV). In the check's Al₀.₆₄Ti₀.₃₆O₁.₆₈ on GaN, the insulator's conduction edge over the channel's valence edge is 1.55 eV above one group's measured value, and the barrier for holes is 0.66 eV above one group's measured value. This design may miss by another amount.", "quench_ps": 13.8, "partly_crystallised": false, "strongest_bragg_peak_of_the_cations": 0.205, "barriers_ev": {"electrons": 2.255, "holes": 0.942}, "r2scan_gap_at_one_k_point_ev": 1.585, "largest_force_left_ev_angstrom": 0.067, "structure_from_learned_potential": {"lattice_angstrom": [[9.567, 5.524, 0.0], [-9.567, 5.524, 0.0], [0.0, 0.0, 48.491]], "sites_fractional": [["Ga", 0.0017, 0.4946, 0.5771], ["Ga", 0.1666, 0.8334, 0.5791], ["Ga", 0.0035, 0.0011, 0.5801], ["Ga", 0.1697, 0.3355, 0.5819], ["Ga", 0.3373, 0.6693, 0.5717], ["Ga", 0.3337, 0.1664, 0.5712], ["Ga", 0.5092, 0.502, 0.5786], ["Ga", 0.6765, 0.8372, 0.5832], ["Ga", 0.5022, 0.0049, 0.5801], ["Ga", 0.6712, 0.3308, 0.5742], ["Ga", 0.8404, 0.6684, 0.5773], ["Ga", 0.8329, 0.1634, 0.581], ["N", 0.1696, 0.6675, 0.5643], ["N", 0.3331, 0.998, 0.5653], ["N", 0.1693, 0.1712, 0.5653], ["N", 0.34, 0.5017, 0.5662], ["N", 0.5064, 0.8378, 0.5674], ["N", 0.5019, 0.3332, 0.5642], ["N", 0.6729, 0.6709, 0.5658], ["N", 0.8358, 0.9999, 0.5664], ["N", 0.6677, 0.1628, 0.5641], ["N", 0.8376, 0.5011, 0.5639], ["N", 0.0034, 0.8346, 0.5649], ["N", 0.0018, 0.3278, 0.5659], ["Ga", 0.1654, 0.6668, 0.5241], ["Ga", 0.3333, 0.9977, 0.5244], ["Ga", 0.1643, 0.167, 0.5247], ["Ga", 0.3334, 0.4978, 0.5249], ["Ga", 0.5039, 0.8362, 0.5253], ["Ga", 0.5013, 0.3348, 0.5236], ["Ga", 0.6681, 0.6687, 0.5256], ["Ga", 0.8334, 0.0, 0.5262], ["Ga", 0.6677, 0.1654, 0.5246], ["Ga", 0.8346, 0.5012, 0.5241], ["Ga", 0.0002, 0.834, 0.5251], ["Ga", 0.9995, 0.3312, 0.5257], ["N", 0.0, 0.5, 0.5119], ["N", 0.1667, 0.8333, 0.5119], ["N", 0.0, 0.0, 0.5119], ["N", 0.1667, 0.3333, 0.5119], ["N", 0.3333, 0.6667, 0.5119], ["N", 0.3333, 0.1667, 0.5119], ["N", 0.5, 0.5, 0.5119], ["N", 0.6667, 0.8333, 0.5119], ["N", 0.5, 0.0, 0.5119], ["N", 0.6667, 0.3333, 0.5119], ["N", 0.8333, 0.6667, 0.5119], ["N", 0.8333, 0.1667, 0.5119], ["Ga", 0.0, 0.5, 0.4715], ["Ga", 0.1667, 0.8333, 0.4715], ["Ga", 0.0, 0.0, 0.4715], ["Ga", 0.1667, 0.3333, 0.4715], ["Ga", 0.3333, 0.6667, 0.4715], ["Ga", 0.3333, 0.1667, 0.4715], ["Ga", 0.5, 0.5, 0.4715], ["Ga", 0.6667, 0.8333, 0.4715], ["Ga", 0.5, 0.0, 0.4715], ["Ga", 0.6667, 0.3333, 0.4715], ["Ga", 0.8333, 0.6667, 0.4715], ["Ga", 0.8333, 0.1667, 0.4715], ["N", 0.1667, 0.6667, 0.4583], ["N", 0.3333, 1.0, 0.4583], ["N", 0.1667, 0.1667, 0.4583], ["N", 0.3333, 0.5, 0.4583], ["N", 0.5, 0.8333, 0.4583], ["N", 0.5, 0.3333, 0.4583], ["N", 0.6667, 0.6667, 0.4583], ["N", 0.8333, 1.0, 0.4583], ["N", 0.6667, 0.1667, 0.4583], ["N", 0.8333, 0.5, 0.4583], ["N", 0.0, 0.8333, 0.4583], ["N", 1.0, 0.3333, 0.4583], ["Ga", 0.1667, 0.6667, 0.4179], ["Ga", 0.3333, 1.0, 0.4179], ["Ga", 0.1667, 0.1667, 0.4179], ["Ga", 0.3333, 0.5, 0.4179], ["Ga", 0.5, 0.8333, 0.4179], ["Ga", 0.5, 0.3333, 0.4179], ["Ga", 0.6667, 0.6667, 0.4179], ["Ga", 0.8333, 1.0, 0.4179], ["Ga", 0.6667, 0.1667, 0.4179], ["Ga", 0.8333, 0.5, 0.4179], ["Ga", 0.0, 0.8333, 0.4179], ["Ga", 1.0, 0.3333, 0.4179], ["N", 0.0, 0.5, 0.4047], ["N", 0.1667, 0.8333, 0.4047], ["N", 0.0, 0.0, 0.4047], ["N", 0.1667, 0.3333, 0.4047], ["N", 0.3333, 0.6667, 0.4047], ["N", 0.3333, 0.1667, 0.4047], ["N", 0.5, 0.5, 0.4047], ["N", 0.6667, 0.8333, 0.4047], ["N", 0.5, 0.0, 0.4047], ["N", 0.6667, 0.3333, 0.4047], ["N", 0.8333, 0.6667, 0.4047], ["N", 0.8333, 0.1667, 0.4047], ["Ga", 0.0, 0.5, 0.3644], ["Ga", 0.1667, 0.8333, 0.3644], ["Ga", 0.0, 0.0, 0.3644], ["Ga", 0.1667, 0.3333, 0.3644], ["Ga", 0.3333, 0.6667, 0.3644], ["Ga", 0.3333, 0.1667, 0.3644], ["Ga", 0.5, 0.5, 0.3644], ["Ga", 0.6667, 0.8333, 0.3644], ["Ga", 0.5, 0.0, 0.3644], ["Ga", 0.6667, 0.3333, 0.3644], ["Ga", 0.8333, 0.6667, 0.3644], ["Ga", 0.8333, 0.1667, 0.3644], ["N", 0.1667, 0.6667, 0.3512], ["N", 0.3333, 1.0, 0.3512], ["N", 0.1667, 0.1667, 0.3512], ["N", 0.3333, 0.5, 0.3512], ["N", 0.5, 0.8333, 0.3512], ["N", 0.5, 0.3333, 0.3512], ["N", 0.6667, 0.6667, 0.3512], ["N", 0.8333, 1.0, 0.3512], ["N", 0.6667, 0.1667, 0.3512], ["N", 0.8333, 0.5, 0.3512], ["N", 0.0, 0.8333, 0.3512], ["N", 1.0, 0.3333, 0.3512], ["H", 0.3333, 1.0, 0.3301], ["H", 0.1667, 0.1667, 0.3301], ["H", 0.3333, 0.5, 0.3301], ["H", 0.5, 0.8333, 0.3301], ["H", 0.6667, 0.6667, 0.3301], ["H", 0.6667, 0.1667, 0.3301], ["H", 0.8333, 0.5, 0.3301], ["H", 0.0, 0.8333, 0.3301], ["H", 1.0, 0.3333, 0.3301], ["Ga", 0.0015, 0.5019, 0.9991], ["Ga", 0.1654, 0.831, 0.0005], ["Ga", 0.9992, 0.999, 0.9997], ["Ga", 0.1695, 0.336, 0.9989], ["Ga", 0.3354, 0.67, 0.0004], ["Ga", 0.3336, 0.1668, 1.0], ["Ga", 0.5013, 0.5011, 0.0031], ["Ga", 0.666, 0.833, 0.0001], ["Ga", 0.502, 0.9985, 0.9994], ["Ga", 0.6692, 0.334, 0.0003], ["Ga", 0.8338, 0.667, 0.9991], ["Ga", 0.8352, 0.1699, 0.001], ["N", 0.1677, 0.6659, 0.0135], ["N", 0.3335, 0.0002, 0.0125], ["N", 0.1667, 0.1678, 0.0122], ["N", 0.3328, 0.5004, 0.0138], ["N", 0.5016, 0.8335, 0.0139], ["N", 0.5004, 0.3321, 0.0138], ["N", 0.669, 0.6681, 0.0132], ["N", 0.8338, 0.0012, 0.0135], ["N", 0.6675, 0.1672, 0.0133], ["N", 0.8345, 0.5005, 0.0131], ["N", 0.9998, 0.8346, 0.0133], ["N", 0.0037, 0.3363, 0.0125], ["Ga", 0.1668, 0.6663, 0.0535], ["Ga", 0.3335, 0.9999, 0.0531], ["Ga", 0.1666, 0.1669, 0.0531], ["Ga", 0.3326, 0.5, 0.0538], ["Ga", 0.5004, 0.8334, 0.0537], ["Ga", 0.5002, 0.3326, 0.0539], ["Ga", 0.668, 0.6676, 0.0537], ["Ga", 0.8335, 0.0, 0.0535], ["Ga", 0.6665, 0.1665, 0.0535], ["Ga", 0.8337, 0.5002, 0.0533], ["Ga", 1.0, 0.8336, 0.0534], ["Ga", 0.0009, 0.3343, 0.0532], ["N", 0.0, 0.5, 0.0668], ["N", 0.1667, 0.8333, 0.0668], ["N", 0.0, 0.0, 0.0668], ["N", 0.1667, 0.3333, 0.0668], ["N", 0.3333, 0.6667, 0.0668], ["N", 0.3333, 0.1667, 0.0668], ["N", 0.5, 0.5, 0.0668], ["N", 0.6667, 0.8333, 0.0668], ["N", 0.5, 0.0, 0.0668], ["N", 0.6667, 0.3333, 0.0668], ["N", 0.8333, 0.6667, 0.0668], ["N", 0.8333, 0.1667, 0.0668], ["Ga", 0.0, 0.5, 0.1071], ["Ga", 0.1667, 0.8333, 0.1071], ["Ga", 0.0, 0.0, 0.1071], ["Ga", 0.1667, 0.3333, 0.1071], ["Ga", 0.3333, 0.6667, 0.1071], ["Ga", 0.3333, 0.1667, 0.1071], ["Ga", 0.5, 0.5, 0.1071], ["Ga", 0.6667, 0.8333, 0.1071], ["Ga", 0.5, 0.0, 0.1071], ["Ga", 0.6667, 0.3333, 0.1071], ["Ga", 0.8333, 0.6667, 0.1071], ["Ga", 0.8333, 0.1667, 0.1071], ["N", 0.1667, 0.6667, 0.1203], ["N", 0.3333, 1.0, 0.1203], ["N", 0.1667, 0.1667, 0.1203], ["N", 0.3333, 0.5, 0.1203], ["N", 0.5, 0.8333, 0.1203], ["N", 0.5, 0.3333, 0.1203], ["N", 0.6667, 0.6667, 0.1203], ["N", 0.8333, 1.0, 0.1203], ["N", 0.6667, 0.1667, 0.1203], ["N", 0.8333, 0.5, 0.1203], ["N", 0.0, 0.8333, 0.1203], ["N", 1.0, 0.3333, 0.1203], ["Ga", 0.1667, 0.6667, 0.1607], ["Ga", 0.3333, 1.0, 0.1607], ["Ga", 0.1667, 0.1667, 0.1607], ["Ga", 0.3333, 0.5, 0.1607], ["Ga", 0.5, 0.8333, 0.1607], ["Ga", 0.5, 0.3333, 0.1607], ["Ga", 0.6667, 0.6667, 0.1607], ["Ga", 0.8333, 1.0, 0.1607], ["Ga", 0.6667, 0.1667, 0.1607], ["Ga", 0.8333, 0.5, 0.1607], ["Ga", 0.0, 0.8333, 0.1607], ["Ga", 1.0, 0.3333, 0.1607], ["N", 0.0, 0.5, 0.1739], ["N", 0.1667, 0.8333, 0.1739], ["N", 0.0, 0.0, 0.1739], ["N", 0.1667, 0.3333, 0.1739], ["N", 0.3333, 0.6667, 0.1739], ["N", 0.3333, 0.1667, 0.1739], ["N", 0.5, 0.5, 0.1739], ["N", 0.6667, 0.8333, 0.1739], ["N", 0.5, 0.0, 0.1739], ["N", 0.6667, 0.3333, 0.1739], ["N", 0.8333, 0.6667, 0.1739], ["N", 0.8333, 0.1667, 0.1739], ["Ga", 0.0, 0.5, 0.2142], ["Ga", 0.1667, 0.8333, 0.2142], ["Ga", 0.0, 0.0, 0.2142], ["Ga", 0.1667, 0.3333, 0.2142], ["Ga", 0.3333, 0.6667, 0.2142], ["Ga", 0.3333, 0.1667, 0.2142], ["Ga", 0.5, 0.5, 0.2142], ["Ga", 0.6667, 0.8333, 0.2142], ["Ga", 0.5, 0.0, 0.2142], ["Ga", 0.6667, 0.3333, 0.2142], ["Ga", 0.8333, 0.6667, 0.2142], ["Ga", 0.8333, 0.1667, 0.2142], ["N", 0.1667, 0.6667, 0.2274], ["N", 0.3333, 1.0, 0.2274], ["N", 0.1667, 0.1667, 0.2274], ["N", 0.3333, 0.5, 0.2274], ["N", 0.5, 0.8333, 0.2274], ["N", 0.5, 0.3333, 0.2274], ["N", 0.6667, 0.6667, 0.2274], ["N", 0.8333, 1.0, 0.2274], ["N", 0.6667, 0.1667, 0.2274], ["N", 0.8333, 0.5, 0.2274], ["N", 0.0, 0.8333, 0.2274], ["N", 1.0, 0.3333, 0.2274], ["H", 0.3333, 1.0, 0.2485], ["H", 0.1667, 0.1667, 0.2485], ["H", 0.3333, 0.5, 0.2485], ["H", 0.5, 0.8333, 0.2485], ["H", 0.6667, 0.6667, 0.2485], ["H", 0.6667, 0.1667, 0.2485], ["H", 0.8333, 0.5, 0.2485], ["H", 0.0, 0.8333, 0.2485], ["H", 1.0, 0.3333, 0.2485], ["O", 0.3045, 0.2183, 0.8258], ["Ca", 0.2812, 0.5156, 0.8753], ["Ca", 0.1858, 0.5199, 0.6444], ["O", 0.6869, 0.8521, 0.9621], ["O", 0.2525, 0.075, 0.6658], ["O", 0.853, 0.6709, 0.9616], ["O", 0.1308, 0.7193, 0.8653], ["O", 0.4856, 0.4824, 0.9644], ["O", 0.8739, 0.9005, 0.7981], ["O", 0.8101, 0.3187, 0.7228], ["O", 0.1921, 0.36, 0.9597], ["Ca", 0.6903, 0.9822, 0.659], ["Ca", 0.5229, 0.6366, 0.6447], ["O", 0.6943, 0.7055, 0.678], ["Ca", 0.6743, 0.7924, 0.721], ["O", 0.406, 0.5614, 0.9161], ["O", 0.5529, 0.6242, 0.798], ["Al", 0.45, 0.9167, 0.723], ["O", 0.9512, 0.8198, 0.8683], ["Ca", 0.3642, 0.3978, 0.7113], ["Al", 0.2351, 0.0754, 0.8047], ["O", 0.7112, 0.4661, 0.661], ["O", 0.8301, 0.296, 0.9034], ["Ca", 0.8709, 0.4189, 0.6816], ["O", 0.8591, 0.2877, 0.8346], ["Ca", 0.3587, 0.6759, 0.8037], ["O", 0.151, 0.8091, 0.9629], ["Al", 0.0909, 0.8216, 0.8884], ["Al", 0.3528, 0.5123, 0.9507], ["Al", 0.8304, 0.0124, 0.9514], ["O", 0.3459, 0.1818, 0.7255], ["Ca", 0.5184, 0.0177, 0.7838], ["Ca", 0.3247, 0.9288, 0.6508], ["O", 0.7512, 0.7802, 0.8406], ["O", 0.5848, 0.4355, 0.7106], ["Al", 0.3739, 0.6922, 0.6855], ["Ca", 0.9846, 0.8696, 0.7611], ["Ca", 0.5107, 0.8281, 0.9334], ["O", 0.3326, 0.9457, 0.703], ["O", 0.5238, 0.8434, 0.6991], ["O", 0.5529, 0.4997, 0.615], ["Ca", 0.0072, 0.3567, 0.9328], ["O", 0.7905, 0.1517, 0.6175], ["O", 0.0586, 0.6279, 0.6628], ["O", 0.1566, 0.121, 0.7756], ["Ca", 0.7988, 0.5098, 0.7455], ["O", 0.6824, 0.8273, 0.6207], ["O", 0.9006, 0.4735, 0.7893], ["Al", 0.7746, 0.6793, 0.8648], ["O", 0.4037, 0.8176, 0.754], ["Ca", 0.3147, 0.9834, 0.9396], ["O", 0.1902, 0.552, 0.7697], ["Al", 0.0006, 0.6646, 0.9492], ["O", 0.0232, 0.0043, 0.6163], ["O", 0.609, 0.8894, 0.8091], ["Ca", 0.2215, 0.1682, 0.8673], ["Al", 0.5065, 0.4969, 0.8988], ["O", 0.3444, 0.1844, 0.9608], ["O", 0.6066, 0.0345, 0.8579], ["Ca", 0.8754, 0.8444, 0.6452], ["O", 0.8144, 0.9942, 0.9159], ["O", 0.7621, 0.5259, 0.8525], ["O", 0.9972, 0.0799, 0.8437], ["Ca", 0.984, 0.1417, 0.7986], ["O", 0.3576, 0.0788, 0.7809], ["Al", 0.7115, 0.5634, 0.6898], ["O", 0.245, 0.6464, 0.711], ["Al", 0.9481, 0.9071, 0.835], ["O", 0.9025, 0.0243, 0.6709], ["O", 0.8556, 0.643, 0.6169], ["O", 0.4411, 0.5923, 0.7409], ["O", 0.5011, 0.988, 0.9622], ["O", 0.6456, 0.3273, 0.9623], ["Ca", 0.5557, 0.2165, 0.7043], ["O", 0.8709, 0.6025, 0.7042], ["Al", 0.2201, 0.074, 0.7012], ["O", 0.9992, 0.5133, 0.9609], ["O", 0.1481, 0.2041, 0.6978], ["Ca", 0.1302, 0.1702, 0.6482], ["Al", 0.8095, 0.3001, 0.7987], ["Ca", 0.5209, 0.3865, 0.8294], ["Al", 0.0725, 0.6095, 0.78], ["Al", 0.2188, 0.8375, 0.8366], ["O", 0.6606, 0.1748, 0.6649], ["O", 0.8237, 0.1887, 0.7751], ["O", 0.463, 0.3762, 0.7679], ["O", 0.1458, 0.9774, 0.9089], ["O", 0.5732, 0.2409, 0.8664], ["O", 0.593, 0.0721, 0.7358], ["Ca", 0.0993, 0.7449, 0.7086], ["Al", 0.6936, 0.4851, 0.6271], ["O", 0.6798, 0.3352, 0.6122], ["O", 0.3572, 0.6617, 0.9629], ["O", 0.4791, 0.0045, 0.9091], ["O", 0.4183, 0.7054, 0.8509], ["O", 0.2964, 0.9848, 0.8637], ["Ca", 0.6654, 0.166, 0.936], ["Al", 0.6756, 0.2066, 0.8435], ["O", 0.3557, 0.5286, 0.6765], ["O", 0.0464, 0.9474, 0.7141], ["O", 0.0193, 0.5088, 0.614], ["O", 0.1552, 0.8103, 0.6163], ["Al", 0.6927, 0.791, 0.8076], ["Al", 0.9779, 0.0644, 0.704], ["Al", 0.3106, 0.6409, 0.7437], ["O", 0.7217, 0.6702, 0.7529], ["O", 0.1123, 0.9141, 0.8208], ["Al", 0.4675, 0.0598, 0.8764], ["O", 0.9825, 0.0087, 0.9614], ["O", 0.4191, 0.4278, 0.8678], ["O", 0.8428, 0.1698, 0.9622], ["Al", 0.0206, 0.6521, 0.6294], ["O", 0.635, 0.2327, 0.8094], ["O", 0.3764, 0.7444, 0.6507], ["Al", 0.5465, 0.5581, 0.7645], ["Ca", 0.7344, 0.4264, 0.8961], ["Ca", 0.9614, 0.5409, 0.8398], ["O", 0.3857, 0.8948, 0.8214], ["Ca", 0.8924, 0.1467, 0.8791], ["Al", 0.515, 0.8766, 0.8396], ["Ca", 0.1531, 0.1603, 0.9326], ["O", 0.0359, 0.6993, 0.7548], ["O", 0.4983, 0.0419, 0.6167], ["O", 0.6842, 0.6324, 0.8963], ["O", 0.1963, 0.3574, 0.6185], ["Al", 0.7802, 0.1634, 0.7389], ["Al", 0.6582, 0.1838, 0.6292], ["Al", 0.5025, 0.3406, 0.9518], ["Ca", 0.8557, 0.8021, 0.9252], ["O", 0.1158, 0.2849, 0.8973], ["Al", 0.3387, 0.2011, 0.761], ["O", 0.847, 0.0534, 0.7266], ["O", 0.9855, 0.6856, 0.9137], ["O", 0.514, 0.3613, 0.9164], ["O", 0.1422, 0.6802, 0.8125]]}, "structure_after_r2scan": {"lattice_angstrom": [[9.567, 5.524, 0.0], [-9.567, 5.524, 0.0], [0.0, 0.0, 48.491]], "sites_fractional": [["Ga", 0.9997, 0.4923, 0.5773], ["Ga", 0.1622, 0.8302, 0.5794], ["Ga", 0.0005, 0.9984, 0.5806], ["Ga", 0.1669, 0.3329, 0.5823], ["Ga", 0.334, 0.6674, 0.5726], ["Ga", 0.3319, 0.1649, 0.572], ["Ga", 0.5061, 0.5001, 0.5783], ["Ga", 0.6729, 0.8354, 0.5831], ["Ga", 0.4994, 0.0026, 0.58], ["Ga", 0.6691, 0.3294, 0.5747], ["Ga", 0.8368, 0.665, 0.578], ["Ga", 0.83, 0.1616, 0.5813], ["N", 0.167, 0.6658, 0.5645], ["N", 0.3298, 0.9956, 0.5655], ["N", 0.1669, 0.1685, 0.5657], ["N", 0.337, 0.5, 0.5663], ["N", 0.5033, 0.8359, 0.5672], ["N", 0.5001, 0.3313, 0.5642], ["N", 0.6711, 0.6692, 0.5659], ["N", 0.8335, 0.9987, 0.5666], ["N", 0.6655, 0.1617, 0.5642], ["N", 0.8354, 0.499, 0.5641], ["N", 0.9996, 0.8314, 0.5651], ["N", 0.9994, 0.3257, 0.566], ["Ga", 0.1653, 0.6667, 0.5244], ["Ga", 0.3329, 0.9977, 0.5247], ["Ga", 0.1641, 0.1667, 0.5251], ["Ga", 0.3331, 0.4979, 0.5251], ["Ga", 0.5033, 0.8357, 0.5255], ["Ga", 0.5009, 0.3343, 0.5239], ["Ga", 0.6683, 0.6687, 0.5257], ["Ga", 0.8331, 0.0, 0.5265], ["Ga", 0.6676, 0.1654, 0.5248], ["Ga", 0.8343, 0.5011, 0.5244], ["Ga", 0.9996, 0.8335, 0.5254], ["Ga", 0.9992, 0.3308, 0.5259], ["N", 0.0, 0.5, 0.5119], ["N", 0.1667, 0.8333, 0.5119], ["N", 0.0, 0.0, 0.5119], ["N", 0.1667, 0.3333, 0.5119], ["N", 0.3333, 0.6667, 0.5119], ["N", 0.3333, 0.1667, 0.5119], ["N", 0.5, 0.5, 0.5119], ["N", 0.6667, 0.8333, 0.5119], ["N", 0.5, 0.0, 0.5119], ["N", 0.6667, 0.3333, 0.5119], ["N", 0.8333, 0.6667, 0.5119], ["N", 0.8333, 0.1667, 0.5119], ["Ga", 0.0, 0.5, 0.4715], ["Ga", 0.1667, 0.8333, 0.4715], ["Ga", 0.0, 0.0, 0.4715], ["Ga", 0.1667, 0.3333, 0.4715], ["Ga", 0.3333, 0.6667, 0.4715], ["Ga", 0.3333, 0.1667, 0.4715], ["Ga", 0.5, 0.5, 0.4715], ["Ga", 0.6667, 0.8333, 0.4715], ["Ga", 0.5, 0.0, 0.4715], ["Ga", 0.6667, 0.3333, 0.4715], ["Ga", 0.8333, 0.6667, 0.4715], ["Ga", 0.8333, 0.1667, 0.4715], ["N", 0.1667, 0.6667, 0.4583], ["N", 0.3333, 1.0, 0.4583], ["N", 0.1667, 0.1667, 0.4583], ["N", 0.3333, 0.5, 0.4583], ["N", 0.5, 0.8333, 0.4583], ["N", 0.5, 0.3333, 0.4583], ["N", 0.6667, 0.6667, 0.4583], ["N", 0.8333, 1.0, 0.4583], ["N", 0.6667, 0.1667, 0.4583], ["N", 0.8333, 0.5, 0.4583], ["N", 0.0, 0.8333, 0.4583], ["N", 1.0, 0.3333, 0.4583], ["Ga", 0.1667, 0.6667, 0.4179], ["Ga", 0.3333, 1.0, 0.4179], ["Ga", 0.1667, 0.1667, 0.4179], ["Ga", 0.3333, 0.5, 0.4179], ["Ga", 0.5, 0.8333, 0.4179], ["Ga", 0.5, 0.3333, 0.4179], ["Ga", 0.6667, 0.6667, 0.4179], ["Ga", 0.8333, 1.0, 0.4179], ["Ga", 0.6667, 0.1667, 0.4179], ["Ga", 0.8333, 0.5, 0.4179], ["Ga", 0.0, 0.8333, 0.4179], ["Ga", 1.0, 0.3333, 0.4179], ["N", 0.0, 0.5, 0.4047], ["N", 0.1667, 0.8333, 0.4047], ["N", 0.0, 0.0, 0.4047], ["N", 0.1667, 0.3333, 0.4047], ["N", 0.3333, 0.6667, 0.4047], ["N", 0.3333, 0.1667, 0.4047], ["N", 0.5, 0.5, 0.4047], ["N", 0.6667, 0.8333, 0.4047], ["N", 0.5, 0.0, 0.4047], ["N", 0.6667, 0.3333, 0.4047], ["N", 0.8333, 0.6667, 0.4047], ["N", 0.8333, 0.1667, 0.4047], ["Ga", 0.0, 0.5, 0.3644], ["Ga", 0.1667, 0.8333, 0.3644], ["Ga", 0.0, 0.0, 0.3644], ["Ga", 0.1667, 0.3333, 0.3644], ["Ga", 0.3333, 0.6667, 0.3644], ["Ga", 0.3333, 0.1667, 0.3644], ["Ga", 0.5, 0.5, 0.3644], ["Ga", 0.6667, 0.8333, 0.3644], ["Ga", 0.5, 0.0, 0.3644], ["Ga", 0.6667, 0.3333, 0.3644], ["Ga", 0.8333, 0.6667, 0.3644], ["Ga", 0.8333, 0.1667, 0.3644], ["N", 0.1667, 0.6667, 0.3512], ["N", 0.3333, 1.0, 0.3512], ["N", 0.1667, 0.1667, 0.3512], ["N", 0.3333, 0.5, 0.3512], ["N", 0.5, 0.8333, 0.3512], ["N", 0.5, 0.3333, 0.3512], ["N", 0.6667, 0.6667, 0.3512], ["N", 0.8333, 1.0, 0.3512], ["N", 0.6667, 0.1667, 0.3512], ["N", 0.8333, 0.5, 0.3512], ["N", 0.0, 0.8333, 0.3512], ["N", 1.0, 0.3333, 0.3512], ["H", 0.3333, 1.0, 0.3301], ["H", 0.1667, 0.1667, 0.3301], ["H", 0.3333, 0.5, 0.3301], ["H", 0.5, 0.8333, 0.3301], ["H", 0.6667, 0.6667, 0.3301], ["H", 0.6667, 0.1667, 0.3301], ["H", 0.8333, 0.5, 0.3301], ["H", 0.0, 0.8333, 0.3301], ["H", 1.0, 0.3333, 0.3301], ["Ga", 0.0004, 0.5036, 0.999], ["Ga", 0.1651, 0.8328, 0.0015], ["Ga", 0.9978, 0.9998, 0.9998], ["Ga", 0.1675, 0.3369, 0.9988], ["Ga", 0.3336, 0.6705, 0.0008], ["Ga", 0.3314, 0.1673, 0.0002], ["Ga", 0.4996, 0.502, 0.0029], ["Ga", 0.6646, 0.835, 0.0001], ["Ga", 0.4989, 0.999, 0.9994], ["Ga", 0.6668, 0.3351, 0.9999], ["Ga", 0.8338, 0.6694, 0.9981], ["Ga", 0.8335, 0.1703, 0.0008], ["N", 0.1664, 0.6663, 0.0139], ["N", 0.3326, 0.002, 0.0132], ["N", 0.1651, 0.1691, 0.0123], ["N", 0.3315, 0.5008, 0.0139], ["N", 0.5, 0.8346, 0.014], ["N", 0.499, 0.3333, 0.0138], ["N", 0.6683, 0.6693, 0.0128], ["N", 0.8327, 0.0026, 0.0136], ["N", 0.6663, 0.1684, 0.013], ["N", 0.8328, 0.5019, 0.0127], ["N", 0.9982, 0.8354, 0.0135], ["N", 0.0017, 0.3371, 0.0124], ["Ga", 0.1665, 0.6662, 0.0536], ["Ga", 0.3335, 0.0003, 0.0533], ["Ga", 0.1663, 0.1671, 0.053], ["Ga", 0.3324, 0.4999, 0.0538], ["Ga", 0.5002, 0.8337, 0.0536], ["Ga", 0.5, 0.3327, 0.0538], ["Ga", 0.6681, 0.6678, 0.0533], ["Ga", 0.8333, 0.0003, 0.0534], ["Ga", 0.6664, 0.1667, 0.0532], ["Ga", 0.8334, 0.5006, 0.0529], ["Ga", 0.9993, 0.8335, 0.0533], ["Ga", 0.0007, 0.3344, 0.053], ["N", 0.0, 0.5, 0.0668], ["N", 0.1667, 0.8333, 0.0668], ["N", 0.0, 0.0, 0.0668], ["N", 0.1667, 0.3333, 0.0668], ["N", 0.3333, 0.6667, 0.0668], ["N", 0.3333, 0.1667, 0.0668], ["N", 0.5, 0.5, 0.0668], ["N", 0.6667, 0.8333, 0.0668], ["N", 0.5, 0.0, 0.0668], ["N", 0.6667, 0.3333, 0.0668], ["N", 0.8333, 0.6667, 0.0668], ["N", 0.8333, 0.1667, 0.0668], ["Ga", 0.0, 0.5, 0.1071], ["Ga", 0.1667, 0.8333, 0.1071], ["Ga", 0.0, 0.0, 0.1071], ["Ga", 0.1667, 0.3333, 0.1071], ["Ga", 0.3333, 0.6667, 0.1071], ["Ga", 0.3333, 0.1667, 0.1071], ["Ga", 0.5, 0.5, 0.1071], ["Ga", 0.6667, 0.8333, 0.1071], ["Ga", 0.5, 0.0, 0.1071], ["Ga", 0.6667, 0.3333, 0.1071], ["Ga", 0.8333, 0.6667, 0.1071], ["Ga", 0.8333, 0.1667, 0.1071], ["N", 0.1667, 0.6667, 0.1203], ["N", 0.3333, 1.0, 0.1203], ["N", 0.1667, 0.1667, 0.1203], ["N", 0.3333, 0.5, 0.1203], ["N", 0.5, 0.8333, 0.1203], ["N", 0.5, 0.3333, 0.1203], ["N", 0.6667, 0.6667, 0.1203], ["N", 0.8333, 1.0, 0.1203], ["N", 0.6667, 0.1667, 0.1203], ["N", 0.8333, 0.5, 0.1203], ["N", 0.0, 0.8333, 0.1203], ["N", 1.0, 0.3333, 0.1203], ["Ga", 0.1667, 0.6667, 0.1607], ["Ga", 0.3333, 1.0, 0.1607], ["Ga", 0.1667, 0.1667, 0.1607], ["Ga", 0.3333, 0.5, 0.1607], ["Ga", 0.5, 0.8333, 0.1607], ["Ga", 0.5, 0.3333, 0.1607], ["Ga", 0.6667, 0.6667, 0.1607], ["Ga", 0.8333, 1.0, 0.1607], ["Ga", 0.6667, 0.1667, 0.1607], ["Ga", 0.8333, 0.5, 0.1607], ["Ga", 0.0, 0.8333, 0.1607], ["Ga", 1.0, 0.3333, 0.1607], ["N", 0.0, 0.5, 0.1739], ["N", 0.1667, 0.8333, 0.1739], ["N", 0.0, 0.0, 0.1739], ["N", 0.1667, 0.3333, 0.1739], ["N", 0.3333, 0.6667, 0.1739], ["N", 0.3333, 0.1667, 0.1739], ["N", 0.5, 0.5, 0.1739], ["N", 0.6667, 0.8333, 0.1739], ["N", 0.5, 0.0, 0.1739], ["N", 0.6667, 0.3333, 0.1739], ["N", 0.8333, 0.6667, 0.1739], ["N", 0.8333, 0.1667, 0.1739], ["Ga", 0.0, 0.5, 0.2142], ["Ga", 0.1667, 0.8333, 0.2142], ["Ga", 0.0, 0.0, 0.2142], ["Ga", 0.1667, 0.3333, 0.2142], ["Ga", 0.3333, 0.6667, 0.2142], ["Ga", 0.3333, 0.1667, 0.2142], ["Ga", 0.5, 0.5, 0.2142], ["Ga", 0.6667, 0.8333, 0.2142], ["Ga", 0.5, 0.0, 0.2142], ["Ga", 0.6667, 0.3333, 0.2142], ["Ga", 0.8333, 0.6667, 0.2142], ["Ga", 0.8333, 0.1667, 0.2142], ["N", 0.1667, 0.6667, 0.2274], ["N", 0.3333, 1.0, 0.2274], ["N", 0.1667, 0.1667, 0.2274], ["N", 0.3333, 0.5, 0.2274], ["N", 0.5, 0.8333, 0.2274], ["N", 0.5, 0.3333, 0.2274], ["N", 0.6667, 0.6667, 0.2274], ["N", 0.8333, 1.0, 0.2274], ["N", 0.6667, 0.1667, 0.2274], ["N", 0.8333, 0.5, 0.2274], ["N", 0.0, 0.8333, 0.2274], ["N", 1.0, 0.3333, 0.2274], ["H", 0.3333, 1.0, 0.2485], ["H", 0.1667, 0.1667, 0.2485], ["H", 0.3333, 0.5, 0.2485], ["H", 0.5, 0.8333, 0.2485], ["H", 0.6667, 0.6667, 0.2485], ["H", 0.6667, 0.1667, 0.2485], ["H", 0.8333, 0.5, 0.2485], ["H", 0.0, 0.8333, 0.2485], ["H", 1.0, 0.3333, 0.2485], ["O", 0.297, 0.2013, 0.8268], ["Ca", 0.2675, 0.5133, 0.8756], ["Ca", 0.1594, 0.4904, 0.6477], ["O", 0.6807, 0.8574, 0.9624], ["O", 0.249, 0.0744, 0.6678], ["O", 0.8571, 0.6781, 0.9607], ["O", 0.104, 0.6992, 0.8628], ["O", 0.4785, 0.4802, 0.9645], ["O", 0.8568, 0.8905, 0.7977], ["O", 0.7804, 0.3106, 0.7228], ["O", 0.1859, 0.3613, 0.9597], ["Ca", 0.6858, 0.9801, 0.6599], ["Ca", 0.5043, 0.6315, 0.6432], ["O", 0.6736, 0.6993, 0.6773], ["Ca", 0.6546, 0.7872, 0.7206], ["O", 0.399, 0.5616, 0.916], ["O", 0.5337, 0.6095, 0.7981], ["Al", 0.4265, 0.9055, 0.723], ["O", 0.94, 0.8146, 0.8688], ["Ca", 0.3322, 0.3845, 0.7098], ["Al", 0.2172, 0.0647, 0.8044], ["O", 0.6815, 0.4509, 0.6619], ["O", 0.816, 0.2901, 0.9031], ["Ca", 0.8474, 0.4091, 0.6818], ["O", 0.8324, 0.2687, 0.833], ["Ca", 0.337, 0.6609, 0.8017], ["O", 0.1529, 0.8136, 0.9644], ["Al", 0.0988, 0.8297, 0.8856], ["Al", 0.3471, 0.512, 0.9506], ["Al", 0.8281, 0.0112, 0.9511], ["O", 0.3225, 0.1773, 0.7251], ["Ca", 0.494, 0.0054, 0.7827], ["Ca", 0.3149, 0.9243, 0.6493], ["O", 0.7379, 0.7688, 0.84], ["O", 0.5627, 0.4332, 0.712], ["Al", 0.3556, 0.6842, 0.6842], ["Ca", 0.9667, 0.863, 0.7606], ["Ca", 0.5017, 0.8255, 0.9339], ["O", 0.2975, 0.9286, 0.7056], ["O", 0.5002, 0.8379, 0.6981], ["O", 0.544, 0.4961, 0.6148], ["Ca", 0.9972, 0.3582, 0.9319], ["O", 0.7851, 0.1496, 0.6178], ["O", 0.0343, 0.6134, 0.6634], ["O", 0.1391, 0.1196, 0.7768], ["Ca", 0.7727, 0.5024, 0.7455], ["O", 0.6714, 0.8242, 0.6205], ["O", 0.8755, 0.4593, 0.7883], ["Al", 0.7652, 0.6696, 0.8642], ["O", 0.3797, 0.8025, 0.7532], ["Ca", 0.3028, 0.9818, 0.9385], ["O", 0.1629, 0.5348, 0.7676], ["Al", 0.0062, 0.6718, 0.9492], ["O", 0.0154, 0.9952, 0.6168], ["O", 0.5904, 0.8759, 0.8076], ["Ca", 0.2084, 0.1676, 0.8675], ["Al", 0.4965, 0.495, 0.8983], ["O", 0.3375, 0.1826, 0.9613], ["O", 0.5821, 0.0167, 0.8567], ["Ca", 0.8596, 0.8328, 0.645], ["O", 0.82, 0.9971, 0.9156], ["O", 0.7461, 0.5141, 0.8513], ["O", 0.984, 0.0729, 0.843], ["Ca", 0.9558, 0.127, 0.7982], ["O", 0.3308, 0.063, 0.7789], ["Al", 0.6857, 0.5557, 0.6899], ["O", 0.2248, 0.6333, 0.7095], ["Al", 0.9333, 0.8985, 0.8348], ["O", 0.8913, 0.0095, 0.6702], ["O", 0.8454, 0.6332, 0.6176], ["O", 0.4168, 0.5779, 0.741], ["O", 0.4911, 0.9871, 0.9624], ["O", 0.6378, 0.3253, 0.9621], ["Ca", 0.5421, 0.2213, 0.7043], ["O", 0.846, 0.5944, 0.7039], ["Al", 0.2181, 0.0389, 0.7029], ["O", 0.9993, 0.5173, 0.961], ["O", 0.1087, 0.2354, 0.6944], ["Ca", 0.1201, 0.1613, 0.6493], ["Al", 0.7833, 0.2852, 0.7971], ["Ca", 0.5029, 0.3853, 0.8272], ["Al", 0.0472, 0.593, 0.7784], ["Al", 0.1944, 0.815, 0.8344], ["O", 0.6511, 0.1701, 0.6651], ["O", 0.7969, 0.1734, 0.7736], ["O", 0.4488, 0.3658, 0.7691], ["O", 0.1392, 0.9894, 0.9071], ["O", 0.5489, 0.2209, 0.8657], ["O", 0.5675, 0.0626, 0.7347], ["Ca", 0.0724, 0.719, 0.7085], ["Al", 0.6803, 0.478, 0.6278], ["O", 0.6723, 0.3309, 0.6127], ["O", 0.3532, 0.6607, 0.9635], ["O", 0.4686, 0.9961, 0.9092], ["O", 0.3958, 0.6921, 0.8486], ["O", 0.2708, 0.9531, 0.8657], ["Ca", 0.6562, 0.1609, 0.9362], ["Al", 0.6486, 0.1878, 0.8418], ["O", 0.3492, 0.5268, 0.6758], ["O", 0.0398, 0.9589, 0.7143], ["O", 0.0157, 0.5036, 0.6142], ["O", 0.1445, 0.8042, 0.6166], ["Al", 0.6752, 0.7776, 0.807], ["Al", 0.9678, 0.0721, 0.7029], ["Al", 0.2866, 0.6256, 0.7424], ["O", 0.7011, 0.6671, 0.7529], ["O", 0.095, 0.9017, 0.8202], ["Al", 0.4476, 0.0404, 0.8762], ["O", 0.9807, 0.0106, 0.9617], ["O", 0.4071, 0.425, 0.8676], ["O", 0.8382, 0.1687, 0.9619], ["Al", 0.0125, 0.6439, 0.6296], ["O", 0.6092, 0.2173, 0.8081], ["O", 0.3471, 0.7301, 0.6497], ["Al", 0.5259, 0.547, 0.764], ["Ca", 0.7041, 0.4031, 0.8933], ["Ca", 0.9418, 0.5217, 0.8383], ["O", 0.3639, 0.883, 0.8199], ["Ca", 0.8824, 0.1443, 0.8785], ["Al", 0.4933, 0.8622, 0.8375], ["Ca", 0.1465, 0.1644, 0.9321], ["O", 0.0104, 0.6866, 0.7541], ["O", 0.4919, 0.0374, 0.6166], ["O", 0.6777, 0.6229, 0.896], ["O", 0.1897, 0.3499, 0.6189], ["Al", 0.7557, 0.154, 0.7375], ["Al", 0.651, 0.179, 0.6294], ["Al", 0.494, 0.338, 0.9515], ["Ca", 0.8706, 0.8113, 0.9216], ["O", 0.105, 0.2881, 0.8966], ["Al", 0.318, 0.1943, 0.761], ["O", 0.8229, 0.0465, 0.7242], ["O", 0.0145, 0.7086, 0.9142], ["O", 0.4958, 0.3546, 0.9161], ["O", 0.1218, 0.6632, 0.8104]]}, "definitions": "The barrier for holes is the channel's valence edge less the insulator's, and that for electrons is the insulator's conduction edge less the channel's. By our own rule, the glass's valence edge passes over one filled level for every 20 anions, which in oxides usually puts it 0.2 to 0.7 eV under the highest, and with nitrogen can put it further. Its conduction edge passes over up to as many empty levels that are spread over fewer than ten atoms.", "run_times": ["r²SCAN and HSE06 on the channel's crystal (4 atoms): 11 s on 16 vCPUs (Intel Xeon).", "melt, quench and vibrations of the glass with PET-MAD, 6 runs (117 atoms): 2,950 to 3,845 s each on 4 vCPUs (AMD EPYC).", "r²SCAN relaxation of the glass in the DFT code, 6 runs (117 atoms): 93 to 807 s each on 16 vCPUs (AMD EPYC, Intel Xeon).", "levels of the glass in the DFT code, once with HSE06 and twice with dielectric-dependent PBE0, 6 runs (117 atoms): 237 to 385 s each on 16 vCPUs (AMD EPYC, Intel Xeon).", "melt and quench of the insulator on the channel with PET-MAD, 10 runs (303 atoms): 1,383 to 2,163 s each on 16 vCPUs (AMD EPYC, Intel Xeon).", "r²SCAN relaxation of the stack in the DFT code, 10 runs (393 atoms): 383 to 1,047 s each on 16 vCPUs (AMD EPYC, Intel Xeon)."]}